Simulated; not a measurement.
{"formula": "SrY2S3", "space_group": "Immm", "property": "band gap", "method": {"name": "HSE06, without phonons or spin–orbit coupling", "program": "dft", "known_error": "In our tests HSE06 closed several narrow gaps, of up to 0.3 eV, and an optical one of 0.75 eV. A zero can also be false where the real crystal has a lower symmetry."}, "notes": ["The calculation keeps the crystal's symmetry, so it could miss a gap that needs orbitals or charges to order, or atoms to pair."], "caution": "The crystal's structure or ground state is in some doubt; see the notes after the results.", "structure": {"cell": {"a": 3.991, "b": 5.69, "c": 12.041}, "sites": [["Sr", "2a", 0, 0, 0], ["Y", "4i", 0, 0, 0.3381], ["S", "2d", 0.5, 0, 0.5], ["S", "4j", 0.5, 0, 0.1769]], "relaxed_in": "r²SCAN", "starting_structure": "a calculated one from the Alexandria database"}, "values": {"band_gap_eV": 0.0}, "ground_state": {"method": "r²SCAN", "program": "dft", "energy_above_hull_meV_per_atom": 50, "band_gap_eV": 0.0, "magnetic_order": "none"}, "notes_on_the_results": {"notes": ["The remaining notes are on the crystal's structure and ground state.", "Another structure of this formula, one from OQMD in space group P-3m1, lies 36 meV per atom below the crystal."]}, "run_times": {"this_property": ["HSE06 single point with band energies (6 atoms, 135 k-points, bands at 7 k-points): 17 s on 16 vCPUs (AMD EPYC)."]}}